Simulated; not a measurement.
{"formula": "Pt5SnSi", "space_group": "P4/mmm", "property": "plasma frequency and Fermi velocity", "method": {"name": "r²SCAN", "program": "The DFT code and BoltzTraP2 26.3.1", "known_error": "In our tests on 28 metals, its plasma frequencies missed the measured ones by 13% in the median and were mostly too high, most of all in the magnets Fe and FeSn, at 1.7 and 2.6 times the measured."}, "notes": ["BoltzTraP2 interpolated the bands from 192 irreducible k-points. The sums over the Fermi surface are at 300 K, without spin–orbit coupling. The plasma frequency is Drude's, unscreened. All electrons are taken to have one mean free path λ, which isn't calculated. Correlations that make electrons heavier are left out."], "structure": {"cell": {"a": 3.978, "c": 7.042}, "sites": [["Pt", "1a", 0, 0, 0], ["Pt", "4i", 0, 0.5, 0.2956], ["Sn", "1c", 0.5, 0.5, 0], ["Si", "1b", 0, 0, 0.5]], "relaxed_in": "r²SCAN", "starting_structure": "a calculated one from the Materials Project"}, "values": {"plasma_frequency_eV": 2.81, "rms_fermi_velocity_1e5_m_per_s": 6.01, "resistivity_times_mean_free_path_1e-16_ohm_m2": 40.5, "lowest_plasma_frequency_eV": 2.62, "highest_plasma_frequency_eV": 3.17, "resistivity_times_mean_free_path_along_best_axis_1e-16_ohm_m2": 33.1, "resistivity_times_mean_free_path_along_worst_axis_1e-16_ohm_m2": 45.5}, "ground_state": {"method": "r²SCAN", "program": "dft", "energy_above_hull_meV_per_atom": 0, "magnetic_order": "none"}, "notes_on_the_results": {"notes": ["The plasma frequency is 2.62 eV in the ab plane and 3.17 along c, with a root mean square of 2.81. On their own k-mesh, these sums have 0.13 states per eV and atom at the Fermi level.", "The resistivity times λ is 45.5 × 10⁻¹⁶ Ω m² in the ab plane and 33.1 along c, with a harmonic mean of 40.5."]}, "run_times": {"this_property": ["r²SCAN single point with band energies, 2 runs (7 atoms, 384 k-points): 13 s (bands at 75 k-points) and 16 s (bands at 192 k-points) on 4 vCPUs (AMD EPYC).", "r²SCAN single point with band energies (7 atoms, 384 k-points, bands at 320 k-points): 8 s on 16 vCPUs (AMD EPYC).", "BoltzTraP2, band interpolation and Boltzmann transport, 2 runs (7 atoms, 6 bands): 8 s (75 irreducible k-points) and 8 s (192 irreducible k-points) on 4 vCPUs (Intel Xeon).", "Together these used 5.1 vCPU-minutes."]}}